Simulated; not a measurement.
{"formula": "Co4PdPt5", "space_group": "P4/mmm", "property": "plasma frequency and Fermi velocity", "method": {"name": "r²SCAN", "program": "The DFT code and BoltzTraP2 26.3.1", "known_error": "In our tests on 28 metals, its plasma frequencies missed the measured ones by 13% in the median and were mostly too high, most of all in the magnets Fe and FeSn, at 1.7 and 2.6 times the measured."}, "notes": ["BoltzTraP2 interpolated the bands from 972 irreducible k-points. The sums over the Fermi surface are at 300 K, without spin–orbit coupling. The plasma frequency is Drude's, unscreened. All electrons are taken to have one mean free path λ, which isn't calculated. Correlations that make electrons heavier are left out.", "These are the figures of the magnetic order that is given, and can change much with that order.", "The remaining notes are on the crystal's structure and ground state.", "r²SCAN puts the magnetic metals Cr, Fe and Co too low in energy beside many of their compounds, so one that has been made can seem unstable, most of all where that element is among its competing phases.", "r²SCAN can give a metal moments that are too large, or that the real one lacks, and can choose the wrong order."], "values": {"plasma_frequency_eV": 6.48, "rms_fermi_velocity_1e5_m_per_s": 5.58, "resistivity_times_mean_free_path_1e-16_ohm_m2": 7.71, "lowest_plasma_frequency_eV": 5.0, "highest_plasma_frequency_eV": 7.11, "resistivity_times_mean_free_path_along_best_axis_1e-16_ohm_m2": 6.12, "resistivity_times_mean_free_path_along_worst_axis_1e-16_ohm_m2": 16.0, "spin_polarisation_of_current_percent": 37}, "structure": {"cell": {"a": 2.693, "c": 18.889}, "sites": [["Co", "2g", 0, 0, 0.2052], ["Co", "2g", 0, 0, 0.4019], ["Pd", "1a", 0, 0, 0], ["Pt", "1d", 0.5, 0.5, 0.5], ["Pt", "2h", 0.5, 0.5, 0.1107], ["Pt", "2h", 0.5, 0.5, 0.3043]], "relaxed_in": "r²SCAN", "starting_structure": "a calculated one from the Alexandria database"}, "ground_state": {"method": "r²SCAN", "program": "dft", "energy_above_hull_meV_per_atom": 1, "magnetic_order": "ferromagnetic"}, "notes_on_the_results": {"notes": ["The plasma frequency is 7.11 eV in the ab plane and 5.00 along c, with a root mean square of 6.48.", "The resistivity times λ is 6.12 × 10⁻¹⁶ Ω m² in the ab plane and 16.0 along c, with a harmonic mean of 7.71.", "The mean plasma frequency is 5.36 eV for the majority spin and 3.65 eV for the minority spin, which add in squares. In these sums the two spins have 0.16 and 0.54 states per eV and atom, with root-mean-square velocities of 9.58 and 3.59 × 10⁵ m/s. With one relaxation time, the current's spin polarisation is 37%, in favour of the majority spin."]}, "run_times": {"this_property": ["r²SCAN single point with band energies, 10 runs (10 atoms, 676 k-points, spin-polarised): from 22 s (bands at 196 k-points) to 51 s (bands at 320 k-points) on 16 vCPUs (AMD EPYC), summing to 5.3 min.", "BoltzTraP2, band interpolation and Boltzmann transport, 4 runs (10 atoms, 37 bands): from 48 s (392 irreducible k-points) to 94 s (972 irreducible k-points) on 4 vCPUs (AMD EPYC), summing to 4.1 min.", "Together these used 1.7 vCPU-hours."]}}